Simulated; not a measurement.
{"formula": "Rb2MnBr5", "space_group": "I4mm", "property": "effective masses", "method": {"name": "r²SCAN+U+rVV10 without spin–orbit coupling or phonons, as the bare bands' conductivity masses, averaged over each edge's carriers at 300 K", "program": "The DFT code and BoltzTraP2 26.3.1", "known_error": "We have no test on magnets, whose masses depend strongly on the functional and the U."}, "notes": ["A carrier's mass is the harmonic mean over directions.", "The distance to the next band is the least at one k-point, among the states within 0.1 eV of the edge.", "A density-of-states mass is that of one band with both spins which would hold as many carriers.", "The moments are held in their order, which a real crystal may have lost at 300 K. Another order, even of nearly the same energy, can halve or double a heavy mass.", "These masses can depend strongly on the U, and with the same U two codes differed by a quarter in one of our tests. Real carriers in such a crystal may hop as small polarons, which are left out.", "Coordinates of k are in the reciprocal axes of the conventional cell.", "The remaining notes are on the crystal's structure and ground state.", "In our tests on five chlorides and bromides, the gap in r²SCAN with a U was up to 1.5 eV too narrow.", "r²SCAN+U+rVV10 can choose the wrong magnetic order, or give one to a crystal that really has none."], "caution": "Some of these results are doubtful; see the notes after them.", "structure": {"cell": {"a": 7.593, "c": 9.627}, "sites": [["Rb", "4b", 0, 0.5, 0], ["Mn", "2a", 0, 0, 0.2131], ["Br", "2a", 0, 0, 0.954], ["Br", "8c", 0.2282, 0.2282, 0.2542]], "relaxed_in": "r²SCAN+U+rVV10 (U = 1.7 eV on Mn)", "starting_structure": "a calculated one from the Alexandria database"}, "values": {"electron_mass_mₑ": 2.6, "electron_masses_by_direction_mₑ": {"in the ab plane": 1.8, "along c": 30}, "electron_density_of_states_mass_mₑ": 2.9, "effective_density_of_conduction_states_at_300_K_per_cm3": 1.2e+20, "conduction_bottom_at": "zone-boundary point k = (0.5, 0.5, 0.5)", "distance_to_the_next_conduction_band_of_its_spin_eV": 4.0, "distance_to_the_conduction_bottom_of_the_other_spin_eV": 2.74, "hole_mass_mₑ": 1.7, "hole_masses_by_direction_mₑ": {"in the ab plane": 1.8, "along c": 1.5}, "hole_density_of_states_mass_mₑ": 2.8, "effective_density_of_valence_states_at_300_K_per_cm3": 1.2e+20, "valence_top_at": "Γ", "distance_to_the_next_valence_band_of_its_spin_eV": 0.14, "distance_to_the_valence_top_of_the_other_spin_eV": 0.35}, "ground_state": {"method": "r²SCAN+U+rVV10", "program": "dft", "energy_above_hull_meV_per_atom": 45, "magnetic_order": "ferromagnetic"}, "notes_on_the_results": {"notes": ["The gap of these bands, 0.54 eV, is well under HSE06's, 1.19, so their edges may be other states than the real ones, or have other shapes.", "The real crystal may be a metal, without these band edges."]}, "run_times": {"this_property": ["r²SCAN+U+rVV10 single point with band energies, 5 runs (8 atoms, 256 k-points, spin-polarised): from 10 s (bands at 27 k-points) to 45 s (bands at 256 k-points) on 16 vCPUs, summing to 2.5 min.", "BoltzTraP2, band interpolation and Boltzmann transport (8 atoms, 6 bands, 399 irreducible k-points): 4 s on 4 vCPUs (Intel Xeon).", "Together these used 39 vCPU-minutes."]}}